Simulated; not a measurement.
{"formula": "Ba2AuN", "space_group": "R-3m", "property": "effective masses", "method": {"name": "r²SCAN+rVV10 without spin–orbit coupling or phonons, as the bare bands' conductivity masses, averaged over each edge's carriers at 300 K", "program": "The DFT code and BoltzTraP2 26.3.1", "known_error": "In our tests against HSE06 with spin–orbit coupling, r²SCAN's mean masses were 8% off for the electrons of 12 semiconductors and 13% off for the holes of nine, which were mostly too light."}, "notes": ["A carrier's mass is the harmonic mean over directions.", "The distance to the next band is the least at one k-point, among the states within 0.1 eV of the edge.", "Spin–orbit coupling on its heavy atoms can change the masses markedly.", "Coordinates of k are in the reciprocal axes of the conventional cell."], "caution": "The crystal's structure or ground state is in some doubt; see the notes after the results.", "values": {"electron_mass_mₑ": 0.27, "electron_masses_by_direction_mₑ": {"in the ab plane": 0.24, "along c": 0.33}, "electron_density_of_states_mass_mₑ": 0.63, "effective_density_of_conduction_states_at_300_K_per_cm3": 1.3e+19, "conduction_bottom_at": "zone-boundary point k = (0.5, 0, 0.5)", "distance_to_the_next_conduction_band_eV": 0.93, "hole_mass_mₑ": 0.62, "hole_masses_by_direction_mₑ": {"in the ab plane": 0.67, "along c": 0.55}, "hole_density_of_states_mass_mₑ": 2.8, "effective_density_of_valence_states_at_300_K_per_cm3": 1.2e+20, "valence_top_at": "near k = (0.27, 0.27, 1.5)", "distance_to_the_next_valence_band_eV": 0.26}, "structure": {"cell": {"a": 4.027, "c": 23.524}, "sites": [["Ba", "6c", 0, 0, 0.23], ["Au", "3a", 0, 0, 0], ["N", "3b", 0, 0, 0.5]], "relaxed_in": "r²SCAN+rVV10", "starting_structure": "a calculated one from the Alexandria database"}, "ground_state": {"method": "r²SCAN+rVV10", "program": "dft", "energy_above_hull_meV_per_atom": 39, "magnetic_order": "none"}, "notes_on_the_results": {"notes": ["The remaining notes are on the crystal's structure and ground state.", "At its size, the gap in r²SCAN+rVV10 is typically 20 to 40% too narrow, by our tests, and can be under half the real one."]}, "run_times": {"this_property": ["r²SCAN+rVV10 single point with band energies, 7 runs (4 atoms, 242 k-points): from 6 s (bands at 1 k-point) to 18 s (bands at 261 k-points) on 4 vCPUs (AMD EPYC), summing to 92 s.", "BoltzTraP2, band interpolation and Boltzmann transport (4 atoms, 4 bands, 634 irreducible k-points): 42 s on 4 vCPUs (Intel Xeon).", "Together these used 8.9 vCPU-minutes."]}}